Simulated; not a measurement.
{"formula": "RbMnF3", "space_group": "Pm-3m", "property": "the electronic and static permittivities, Born charges and optical vibrations at Γ", "method": {"name": "the dielectric response, starting from the crystal as relaxed in revPBE", "program": "our DFT code", "run_in": "revPBE", "as_run": ["Our DFT code calculated the response to a field and the vibrations at Γ by perturbation theory in revPBE, for the relaxed crystal, in its magnetic order."], "by_quantity": ["birefringence: revPBE, of the electrons alone, at long wavelengths; in size", "refractive index: revPBE, of the electrons alone, at long wavelengths"], "in_general": "Perturbation theory gives the electronic permittivity and, except in most magnets, the Born charges. Where it can't take the ground state's functional, another stands in. Harmonic vibrations give the ions' part. Against measurements, r²SCAN's electronic permittivity was typically 5% off (HSE06's 2%), at worst 31% high or 66% low, and the top frequency 3%. Across 120 crystals, r²SCAN's static permittivity was typically 4% off below 20, and 21% above. Our DFT code gives the electrons' response and force constants. A repeat uses VASP. Our own scripts take slopes where runs give only forces or Berry phases, impose symmetry and sum rules, find the modes, and apply Gonze and Lee's formulas."}, "notes": ["Our DFT code calculated the response to a field and the vibrations at Γ by perturbation theory in revPBE, for the relaxed crystal, in its magnetic order."], "values": {"electronic_permittivity": 2.53, "static_permittivity": 11.6, "refractive_index": 1.59, "birefringence": 0, "lowest_optical_vibration_at_Γ_in_cm⁻¹": 90, "highest_vibration_at_Γ_without_the_longitudinal_shift_in_cm⁻¹": 282, "highest_vibration_at_Γ_with_the_longitudinal_shift_in_cm⁻¹": 380}, "structure": {"cell": {"a": 4.37}, "sites": [["Rb", "1a", 0, 0, 0], ["Mn", "1b", 0.5, 0.5, 0.5], ["F", "3c", 0, 0.5, 0.5]], "relaxed_in": "revPBE", "starting_structure": "a calculated one from the Materials Project"}, "notes_on_the_results": {"notes": ["Electronic permittivity ε∞, with the ions held: 2.53. Well below the gap and above the vibrations, the mean gives a refractive index of 1.590.", "Born charges in e, as means over directions: Rb +1.24, Mn +2.48, F −1.24 (principal values −1.90, −0.91 and −0.91).", "Static permittivity, with the ions free and the cell held: 11.6. Of the 9.12 that the ions add to the mean, 4.96 comes from the vibration at 171 cm⁻¹ (kinetic energy 51% Mn and 49% F), 3.29 from that at 90 cm⁻¹ (56% Rb, 26% F and 17% Mn) and 0.87 from that at 282 cm⁻¹ (96% F). The polar vibrations' mean frequency, weighted by what each adds and taken over inverse squares, is 124 cm⁻¹.", "Optical vibrations at Γ, without the longitudinal shift, in cm⁻¹: 90* (×3), 142 (×3), 171* (×3), 282* (×3). Those marked * are infrared-active. The lowest one's kinetic energy is 56% Rb, 26% F and 17% Mn, and the highest one's 96% F. With the field that a long polar wave brings, the highest frequency in any direction is 380 cm⁻¹, and that vibration's kinetic energy is 73% F and 25% Mn."]}, "run_times": {"this_calculation": ["Our DFT code, revPBE DFPT Γ-point phonons, permittivity and Born charges with their ground state (10 atoms, 4×4×4 k-mesh, spin-polarised): 34 s on 16 vCPUs (AMD EPYC)."]}}